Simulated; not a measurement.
{"material": "I4/m Nb₅Te₄(110) on I4/mmm WSi₂(101)", "family": "joints between two conductors", "design": {"substrate": "WSi2", "film": "Nb5Te4", "fit": 1}, "method": "One abrupt interface between two stoichiometric slabs in vacuum, at 0 K, with the film strained to the substrate. Indices are on the axes of each space group's standard setting. Each crystal was relaxed beforehand in r²SCAN+rVV10 in VASP. The learned potential PET-MAD ranked its faces and endings, and with D3 chose the arrangement, and but for magnetic metals and some other magnets set the film's thinning and inner displacements and each slab's far face, which DFT holds as they are. r²SCAN+rVV10 in our DFT code (PAW, 480 eV, dipole correction) relaxed up to 6 Å on each side of the interface, and the same atoms of each slab alone, for up to three pairs of endings. The values are those of the pair with the highest work of separation less the cost of its two cuts, which is the potential's less what the bare slabs gain in DFT.", "check_against_measurements": {"summary": "The works were compared with published values for 30 pairs. The 6 pairs of solid elements, whose values rest on estimated surface energies, were 0.27 J/m² off (root mean square), but the 24 of a metal on a carbide, nitride or boride, mostly measured as liquid drops and then raised by 28% (the median by which the solid metals' calculated surface energies exceed their liquids' measured surface tensions), were 1.3 J/m² too high on average, and their differences hardly beat predicting none (1.15 against 1.26 J/m²). The work functions of 41 faces, nearly all of elements, were 0.31 eV off, and 0.11 eV too low on average. Works between other compounds, and the distance, are unchecked. About a fifth of the library was added after this comparison: most of its magnets, ordered alloys and semimetals, every crystal of over 24 atoms, and those with Pr, Nd or a noble gas.", "properties": {"work of separation": {"bar": "missed, with an error in a change of 1.18 J/m², against a bar of 0.45 and 1.44 for predicting no change", "least_change_taken_as_resolved": "1.45 J/m²"}, "contact potential": {"bar": "missed, with an error in a change of 0.41 eV, against a bar of 0.30 and 0.82 for predicting no change", "least_change_taken_as_resolved": "0.45 eV"}}}, "warnings": ["Nothing tests how far the two crystals would react in time, or whether this interface could be grown. Other faces, endings or oxygen contents can give very different values."], "substrate": {"formula": "WSi2", "space_group": "I4/mmm", "lattice_lengths_A": [3.204, 3.204, 7.795], "face": "(101)", "cells_in_the_ending": 1, "outer_planes_before_relaxing": "Si, W at 1.0 Å, Si at 2.0 Å, Si at 3.0 Å", "on_the_relaxed_bare_face": "each element's outermost atom lies at a depth of 0.0 Å for Si and 1.0 Å for W", "bare_work_function_eV": 5.18}, "film": {"formula": "Nb5Te4", "space_group": "I4/m", "lattice_lengths_A": [10.336, 10.336, 3.685], "face": "(110)", "cells_in_the_ending": 1, "outer_planes_before_relaxing": "NbTe, Te at 0.9 Å, Nb at 2.0 Å, Nb at 2.5 Å", "on_the_relaxed_bare_face": "each element's outermost atom lies at a depth of 0.0 Å for Te and 1.0 Å for Nb", "note": "The lattice lengths are the unstrained crystal's, and the bare levels the strained film's.", "bare_work_function_eV": 4.03}, "fit": "4 cells of Nb₅Te₄(110) on 8 of WSi₂(101), with [1-1-3] along [11-1], in 108.0 Å² and 168 atoms; the film is strained by +2.1% and −1.8% in the plane and +0.1% along its normal", "values": {"work_of_separation_J_per_m2": 1.16, "shortest_distance_across_A": 2.65, "contact_potential_eV": -1.15}, "standard_errors": {}, "definitions": {"work_of_separation_J_per_m2": "The energy to part the interface into two relaxed slabs, with the film still strained.", "shortest_distance_across_A": "The shortest distance between an atom of the substrate and one of the film.", "contact_potential_eV": "The film's work function less the substrate's, on the bare faces that join."}, "search": ["the learned potential PET-MAD, with D3's dispersion, relaxed 32 placings, and has a work of separation of 1.54 J/m² for this one", "WSi₂ ends, before relaxing and in one cell of its face, in Si, W at 1.0 Å, Si at 2.0 Å, Si at 3.0 Å", "Nb₅Te₄ ends, before relaxing and in one cell of its face, in NbTe, Te at 0.9 Å, Nb at 2.0 Å, Nb at 2.5 Å"], "other_endings": [], "bonding": "shortest distance across 2.65 Å (Nb–Si, the film's atom first); contacts within 1.17 times their covalent radii and 0.7 Å of both atoms' shortest: Nb–Si 6.5 per nm² at 2.65–3.10 Å, Te–Si 4.6 per nm² at 2.71–2.89 Å, Te–W 2.8 per nm² at 2.93–3.10 Å, Nb–W 1.9 per nm² at 3.23–3.30 Å", "structure": {"cell_A": [[-3.204, 8.428, 0.0], [-11.213, -4.214, 0.0], [0.0, 0.0, 38.4]], "symbols": "Si W Si Si W Si Si W Si Si W Si Si W Si Si W Si Si W Si Si W Si Si W Si Si W Si Si W Si Si W Si Si W Si Si W Si Si W Si Si W Si Si W Si Si W Si Si W Si Si W Si Si W Si Si W Si Si W Si Si W Si Si W Si Si W Si Si W Si Si W Si Si W Si Si W Si Si W Si Si W Si Te Nb Te Nb Nb Nb Te Nb Te Te Nb Te Nb Nb Nb Te Nb Te Te Nb Te Nb Nb Nb Te Nb Te Te Nb Te Nb Nb Nb Te Nb Te Te Nb Te Nb Nb Nb Te Nb Te Te Nb Te Nb Nb Nb Te Nb Te Te Nb Te Nb Nb Nb Te Nb Te Te Nb Te Nb Nb Nb Te Nb Te", "substrate_atoms": 96, "positions_from_the_learned_potential_A": [[-6.4, -1.16, 6.72], [-9.61, 4.83, 7.66], [-8.01, 6.61, 8.56], [-6.41, -0.0, 9.55], [-9.61, 6.01, 10.58], [-4.8, -0.62, 11.54], [-8.0, 5.41, 12.53], [-6.4, -1.22, 13.49], [-9.6, 4.8, 14.5], [-8.02, 6.61, 15.53], [-11.21, 4.19, 16.36], [-9.75, 5.96, 17.29], [-8.01, 3.05, 6.72], [-8.01, 0.61, 7.66], [-6.4, 2.4, 8.56], [-8.01, 4.21, 9.55], [-8.01, 1.79, 10.58], [-6.41, 3.59, 11.54], [-6.4, 1.19, 12.52], [-8.01, 3.0, 13.51], [-8.0, 0.58, 14.5], [-6.4, 2.4, 15.46], [-9.58, -0.02, 16.39], [-8.0, 1.72, 17.27], [-3.2, -1.16, 6.72], [-6.4, 4.83, 7.66], [-4.8, 6.61, 8.56], [-3.2, -0.0, 9.55], [-6.41, 6.01, 10.58], [-4.8, 7.8, 11.54], [-4.81, 5.41, 12.53], [-6.41, 7.21, 13.53], [-6.41, 4.8, 14.52], [-4.77, 6.63, 15.47], [-7.99, 4.2, 16.43], [-6.28, 5.99, 17.27], [-4.8, 3.05, 6.72], [-4.8, 0.61, 7.66], [-3.2, 2.4, 8.56], [-4.8, 4.21, 9.55], [-4.81, 1.79, 10.58], [-3.2, 3.59, 11.54], [-3.2, 1.2, 12.54], [-4.81, 2.99, 13.51], [-4.81, 0.57, 14.52], [-3.25, 2.41, 15.54], [-6.42, -0.05, 16.4], [-4.91, 1.76, 17.38], [-3.2, 7.27, 6.72], [-3.2, 4.83, 7.66], [-12.81, 2.4, 8.56], [-14.41, 4.21, 9.55], [-3.2, 6.01, 10.58], [-12.81, 3.59, 11.54], [-12.81, 1.19, 12.53], [-3.21, 7.2, 13.51], [-3.21, 4.78, 14.53], [-12.86, 2.39, 15.51], [-4.86, 4.18, 16.44], [-3.3, 5.94, 17.42], [-1.6, 3.05, 6.72], [-1.6, 0.61, 7.66], [-11.21, -1.81, 8.56], [-12.81, -0.0, 9.55], [-1.6, 1.79, 10.58], [-11.21, -0.62, 11.54], [-11.22, -3.02, 12.53], [-1.61, 3.0, 13.52], [-1.61, 0.59, 14.53], [-11.16, -1.81, 15.49], [-3.23, 0.01, 16.46], [-1.52, 1.69, 17.22], [-11.21, 3.05, 6.72], [-11.21, 0.61, 7.66], [-9.61, 2.4, 8.56], [-11.21, 4.21, 9.55], [-11.21, 1.79, 10.58], [-9.61, 3.59, 11.54], [-9.61, 1.2, 12.53], [-11.22, 2.99, 13.49], [-11.22, 0.58, 14.52], [-9.59, 2.4, 15.48], [-1.6, 4.19, 16.47], [-11.21, 1.77, 17.21], [-9.61, -1.16, 6.72], [-9.61, -3.6, 7.66], [-8.01, -1.81, 8.56], [-9.61, -0.0, 9.55], [-9.61, -2.42, 10.58], [-8.01, -0.62, 11.54], [-11.21, 5.41, 12.52], [-9.61, -1.22, 13.5], [-12.81, 4.79, 14.5], [-8.03, -1.82, 15.44], [-14.38, 4.2, 16.4], [-9.57, -2.47, 17.39], [-13.11, 4.02, 31.68], [-8.62, 1.39, 30.98], [-9.39, 4.07, 30.85], [-11.58, 5.27, 29.55], [-11.27, -3.58, 29.04], [-10.17, 2.35, 28.66], [-12.37, 3.56, 27.41], [-9.92, -2.21, 26.89], [-8.72, 3.65, 26.59], [-8.91, -2.79, 24.36], [-7.72, 3.07, 24.06], [-10.47, 2.54, 23.52], [-12.71, 3.77, 22.36], [-4.33, 7.55, 21.85], [-9.17, 4.01, 21.49], [-11.42, 5.2, 20.22], [-10.97, -3.43, 19.52], [-9.7, 2.12, 19.52], [-3.9, 5.07, 31.68], [-10.62, -1.77, 30.98], [-11.4, 0.91, 30.85], [-13.59, 2.11, 29.55], [-5.26, 5.9, 29.04], [-12.17, -0.81, 28.66], [-3.16, 4.61, 27.41], [-3.91, 7.27, 26.89], [-10.72, 0.49, 26.59], [-2.91, 6.69, 24.36], [-9.72, -0.09, 24.06], [-12.46, -0.62, 23.53], [-3.41, 4.94, 22.32], [-6.32, 4.39, 21.86], [-11.28, 0.79, 21.42], [-13.49, 2.2, 20.1], [-5.02, 5.59, 19.57], [-11.96, -0.78, 19.16], [-7.91, -1.25, 31.68], [-6.62, 4.55, 30.98], [-4.19, -1.19, 30.85], [-6.38, 0.01, 29.55], [-9.27, -0.42, 29.04], [-8.17, 5.51, 28.66], [-7.17, -1.71, 27.41], [-7.92, 0.95, 26.89], [-6.72, 6.81, 26.59], [-6.91, 0.37, 24.36], [-5.72, 6.23, 24.06], [-8.44, 5.73, 23.6], [-7.4, -1.46, 22.31], [-10.3, -1.87, 21.86], [-4.13, -1.35, 21.37], [-6.32, -0.03, 20.06], [-9.21, -0.75, 19.41], [-7.86, 5.2, 19.34], [-5.91, 1.91, 31.68], [-4.61, 7.71, 30.98], [-2.19, 1.97, 30.85], [-4.38, 3.17, 29.55], [-7.26, 2.74, 29.04], [-2.96, 0.24, 28.66], [-5.16, 1.45, 27.41], [-5.92, 4.11, 26.89], [-1.51, 1.55, 26.59], [-4.91, 3.53, 24.36], [-0.51, 0.96, 24.06], [-3.24, 0.44, 23.42], [-5.54, 1.62, 22.3], [-8.33, 1.2, 21.87], [-1.85, 1.89, 21.32], [-4.13, 3.08, 20.27], [-6.63, 2.7, 19.24], [-2.61, -0.08, 19.35]], "relaxed_positions_A": [[-6.4, -1.16, 6.72], [-9.61, 4.83, 7.66], [-8.01, 6.61, 8.56], [-6.41, -0.0, 9.55], [-9.61, 6.01, 10.58], [-4.8, -0.62, 11.54], [-8.0, 5.41, 12.54], [-6.4, -1.22, 13.51], [-9.6, 4.79, 14.51], [-8.02, 6.59, 15.55], [-11.2, 4.14, 16.36], [-9.78, 5.94, 17.33], [-8.01, 3.05, 6.72], [-8.01, 0.61, 7.66], [-6.4, 2.4, 8.56], [-8.01, 4.21, 9.55], [-8.01, 1.79, 10.58], [-6.41, 3.59, 11.54], [-6.4, 1.19, 12.52], [-8.01, 3.0, 13.5], [-8.01, 0.58, 14.5], [-6.4, 2.38, 15.46], [-9.58, -0.05, 16.42], [-7.96, 1.71, 17.27], [-3.2, -1.16, 6.72], [-6.4, 4.83, 7.66], [-4.8, 6.61, 8.56], [-3.2, -0.0, 9.55], [-6.41, 6.01, 10.58], [-4.8, 7.8, 11.54], [-4.81, 5.4, 12.54], [-6.41, 7.21, 13.54], [-6.4, 4.79, 14.54], [-4.78, 6.62, 15.51], [-7.98, 4.16, 16.44], [-6.3, 5.97, 17.3], [-4.8, 3.05, 6.72], [-4.8, 0.61, 7.66], [-3.2, 2.4, 8.56], [-4.8, 4.21, 9.55], [-4.81, 1.79, 10.58], [-3.2, 3.59, 11.54], [-3.2, 1.2, 12.54], [-4.8, 2.99, 13.52], [-4.8, 0.58, 14.53], [-3.25, 2.42, 15.57], [-6.42, -0.08, 16.38], [-4.94, 1.71, 17.4], [-3.2, 7.27, 6.72], [-3.2, 4.83, 7.66], [-12.81, 2.4, 8.56], [-14.41, 4.21, 9.55], [-3.2, 6.01, 10.58], [-12.81, 3.59, 11.54], [-12.82, 1.19, 12.54], [-3.21, 7.2, 13.52], [-3.21, 4.79, 14.55], [-12.84, 2.38, 15.5], [-4.86, 4.15, 16.49], [-3.27, 5.93, 17.44], [-1.6, 3.05, 6.72], [-1.6, 0.61, 7.66], [-11.21, -1.81, 8.56], [-12.81, -0.0, 9.55], [-1.6, 1.79, 10.58], [-11.21, -0.62, 11.54], [-11.22, -3.02, 12.54], [-1.61, 3.0, 13.54], [-1.6, 0.59, 14.55], [-11.15, -1.82, 15.52], [-3.22, -0.0, 16.48], [-1.51, 1.65, 17.22], [-11.21, 3.05, 6.72], [-11.21, 0.61, 7.66], [-9.61, 2.4, 8.56], [-11.21, 4.21, 9.55], [-11.21, 1.79, 10.58], [-9.61, 3.59, 11.54], [-9.61, 1.19, 12.53], [-11.21, 2.99, 13.5], [-11.21, 0.58, 14.54], [-9.58, 2.38, 15.5], [-1.59, 4.17, 16.48], [-11.2, 1.76, 17.24], [-9.61, -1.16, 6.72], [-9.61, -3.6, 7.66], [-8.01, -1.81, 8.56], [-9.61, -0.0, 9.55], [-9.61, -2.42, 10.58], [-8.01, -0.62, 11.54], [-11.21, 5.4, 12.53], [-9.61, -1.22, 13.5], [-12.82, 4.79, 14.5], [-8.03, -1.84, 15.45], [-14.38, 4.17, 16.43], [-9.54, -2.5, 17.44], [-13.14, 4.0, 31.79], [-8.64, 1.37, 31.09], [-9.41, 4.06, 30.96], [-11.61, 5.26, 29.66], [-11.29, -3.59, 29.15], [-10.19, 2.33, 28.77], [-12.39, 3.54, 27.52], [-9.94, -2.23, 27.01], [-8.74, 3.64, 26.7], [-8.94, -2.81, 24.48], [-7.74, 3.05, 24.17], [-10.49, 2.52, 23.55], [-12.74, 3.76, 22.45], [-4.36, 7.54, 21.91], [-9.18, 4.01, 21.51], [-11.43, 5.17, 20.33], [-10.95, -3.42, 19.62], [-9.64, 2.05, 19.6], [-3.93, 5.05, 31.79], [-10.64, -1.79, 31.09], [-11.42, 0.9, 30.96], [-13.61, 2.1, 29.66], [-5.28, 5.89, 29.15], [-12.19, -0.83, 28.77], [-3.18, 4.6, 27.52], [-3.94, 7.25, 27.01], [-10.74, 0.47, 26.7], [-2.93, 6.67, 24.48], [-9.74, -0.11, 24.17], [-12.49, -0.63, 23.63], [-3.41, 4.9, 22.41], [-6.35, 4.39, 21.94], [-11.33, 0.71, 21.47], [-13.51, 2.16, 20.21], [-5.07, 5.57, 19.61], [-12.0, -0.84, 19.18], [-7.93, -1.27, 31.79], [-6.64, 4.53, 31.09], [-4.21, -1.21, 30.96], [-6.4, -0.01, 29.66], [-9.29, -0.43, 29.15], [-8.19, 5.49, 28.77], [-7.19, -1.73, 27.52], [-7.94, 0.93, 27.01], [-6.74, 6.8, 26.7], [-6.93, 0.35, 24.48], [-5.74, 6.21, 24.17], [-8.46, 5.7, 23.65], [-7.42, -1.49, 22.42], [-10.33, -1.91, 21.97], [-4.16, -1.38, 21.43], [-6.39, 0.01, 20.19], [-9.26, -0.81, 19.55], [-7.92, 5.23, 19.35], [-5.93, 1.89, 31.79], [-4.64, 7.69, 31.09], [-2.21, 1.95, 30.96], [-4.4, 3.15, 29.66], [-7.29, 2.73, 29.15], [-2.98, 0.22, 28.77], [-5.19, 1.43, 27.52], [-5.94, 4.09, 27.01], [-1.53, 1.53, 26.7], [-4.93, 3.51, 24.48], [-0.53, 0.95, 24.17], [-3.26, 0.42, 23.46], [-5.56, 1.62, 22.4], [-8.36, 1.19, 22.0], [-1.86, 1.93, 21.4], [-4.14, 3.08, 20.39], [-6.62, 2.78, 19.28], [-2.61, -0.1, 19.43]], "largest_force_eV_per_A": 0.067}, "run_times": ["structure search with the learned potential PET-MAD and D3 (168 atoms): 264 s on 16 vCPUs (AMD EPYC).", "r²SCAN+rVV10 relaxation of a slab in our DFT code, 3 runs (72 to 168 atoms): 55 to 320 s each on 16 vCPUs (AMD EPYC).", "r²SCAN+rVV10 single point of a slab in our DFT code (168 atoms): 212 s on 60 vCPUs (AMD EPYC).", "r²SCAN+rVV10 single point of a slab in our DFT code, 2 runs (72 to 96 atoms): 102 to 121 s each on 16 vCPUs (AMD EPYC)."]}